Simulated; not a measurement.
{"formula": "TlAsF6", "space_group": "R-3", "property": "orbital make-up of the electronic states", "method": {"name": "r²SCAN, with Löwdin's projections of the states", "program": "our DFT code", "known_error": "In our tests on 61 crystals, our DFT code and VASP agreed within 0.05 eV on a centre and 1 point on a share nine times in ten, but another choice of orbitals often changes a share by 10 to 60% of itself, and typically moves a centre by 0.1 eV, or by 0.3 for an early metal's d and 0.7 for a metal's p."}, "notes": ["Our DFT code projects the states on free atoms' orbitals, made orthogonal by Löwdin's method, and our own script averages over energy, so counts and shares are approximate.", "A shell's centre is the mean energy of the middle 80% of its filled states, over all its element's atoms, and its marks are the means around their 10% and 90% points. Its count includes its share of the bonds, so a formally empty shell has one too.", "What a shell has below the lowest energy that is counted, as in the 2s bands of N, O and F, is left out, so its count can be short.", "Energies are from the valence-band top, and states are counted down to −12 eV, or −17 for Tl 6s and As 4s. A shell may have gaps between its marks, so its centre is a mean and needn't be a level. Weight in a distant band can pull a mark far out, and the centre too.", "The shares of the highest filled and the lowest empty state are means over any states that are degenerate with them. Those within 0.3 eV can differ, since a flatter band nearby can outweigh that state.", "The rest of the states lies in shells that aren't named, such as most elements' outer s, or in no orbital, as between the atoms.", "These states are calculated without spin–orbit coupling, which would split Tl 6p.", "The remaining notes are on the crystal's structure and ground state.", "Without spin–orbit coupling, the gap in r²SCAN of a halide of Tl or Pb is typically about 10% too narrow.", "With spin–orbit coupling a gap in r²SCAN is usually too narrow, so it needn't be nearer the real one than the gap without."], "structure": {"cell": {"a": 7.471, "c": 7.524}, "sites": [["Tl", "3a", 0, 0, 0], ["As", "3b", 0, 0, 0.5], ["F", "18f", 0.0585, 0.2118, 0.635]], "relaxed_in": "r²SCAN", "starting_structure": "a calculated one from the Materials Project"}, "values": {"filled_shells": {"Tl 6s": {"electrons_per_atom": 2.0, "centre_eV": -0.72, "lower_mark_eV": -3.6, "upper_mark_eV": -0.1}, "Tl 6p": {"electrons_per_atom": 0.3, "centre_eV": -3.27, "lower_mark_eV": -6.1, "upper_mark_eV": -1.9}, "As 4s": {"electrons_per_atom": 0.6, "centre_eV": -9.46, "lower_mark_eV": -9.5, "upper_mark_eV": -9.4}, "As 4p": {"electrons_per_atom": 0.9, "centre_eV": -5.65, "lower_mark_eV": -5.8, "upper_mark_eV": -5.0}, "F 2p": {"electrons_per_atom": 5.5, "centre_eV": -2.83, "lower_mark_eV": -5.8, "upper_mark_eV": -1.4}}, "shares_within_0.3_eV_of_the_valence_band_top_percent": {"Tl 6s": 72, "F 2p": 26, "the rest": 1}, "shares_within_0.3_eV_of_the_conduction_band_bottom_percent": {"Tl 6p": 31, "As 4s": 30, "F 2p": 29, "Tl 6s": 1, "the rest": 10}, "shares_of_the_highest_filled_state_percent": {"Tl 6s": 71, "F 2p": 28, "the rest": 1}, "shares_of_the_lowest_empty_state_percent": {"Tl 6p": 37, "As 4s": 26, "F 2p": 26, "the rest": 11}}, "ground_state": {"method": "r²SCAN", "program": "our DFT code", "energy_above_hull_meV_per_atom": 0, "magnetic_order": "none"}, "run_times": {"this_property": ["Our DFT code, r²SCAN single point with density of states (8 atoms, 5×5×5 k-mesh, 12×12×12 k-mesh for the density of states): 9 s on 16 vCPUs (AMD EPYC)."]}}